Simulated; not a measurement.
{"formula": "K2SO4", "space_group": "Pnma", "property": "effective masses", "method": {"name": "r²SCAN without spin–orbit coupling or phonons, as the bare bands' conductivity masses, averaged over each edge's carriers at 300 K", "program": "The DFT code and BoltzTraP2 26.3.1", "known_error": "We have no test on bands as narrow as its holes', whose masses depend strongly on the functional, and whose real carriers often hop as small polarons, while in our tests the electrons' masses of 12 semiconductors were 8% off HSE06's."}, "notes": ["A carrier's mass is the harmonic mean over directions.", "The distance to the next band is the least at one k-point, among the states within 0.1 eV of the edge.", "A density-of-states mass gives the effective density of states at 300 K, and can lie under the conductivity mass where a band isn't parabolic.", "The remaining notes are on the crystal's structure and ground state.", "The gap in r²SCAN is typically 20 to 30% too narrow, by our tests."], "caution": "The crystal's structure or ground state is in some doubt; see the notes after the results.", "structure": {"cell": {"a": 7.459, "b": 5.74, "c": 10.038}, "sites": [["K", "4c", 0.0115, 0.25, 0.2013], ["K", "4c", 0.3295, 0.25, 0.9105], ["S", "4c", 0.2672, 0.25, 0.58], ["O", "4c", 0.2013, 0.25, 0.4399], ["O", "4c", 0.4652, 0.25, 0.5834], ["O", "8d", 0.1976, 0.0388, 0.6482]], "relaxed_in": "r²SCAN", "starting_structure": "a measured one from the Crystallography Open Database"}, "values": {"electron_mass_mₑ": 0.52, "electron_masses_by_direction_mₑ": {"along a": 0.51, "along c": 0.53, "along b": 0.53}, "electron_density_of_states_mass_mₑ": 0.52, "effective_density_of_conduction_states_at_300_K_per_cm3": 9.3e+18, "conduction_bottom_at": "Γ", "distance_to_the_next_conduction_band_eV": 1.37, "hole_mass_mₑ": 8.3, "hole_masses_by_direction_mₑ": {"along b": 7.1, "along a": 7.5, "along c": 12}, "hole_density_of_states_mass_mₑ": 7.1, "effective_density_of_valence_states_at_300_K_per_cm3": 4.7e+20, "valence_top_at": "Γ", "distance_to_the_next_valence_band_eV": 0.0}, "ground_state": {"method": "r²SCAN", "program": "dft", "energy_above_hull_meV_per_atom": 0, "magnetic_order": "none"}, "notes_on_the_results": {"notes": ["The remaining notes are on the crystal's structure and ground state.", "Learned potentials relaxed some other structures of this formula and put them higher, and DFT didn't calculate them, so one may still be lower."]}, "run_times": {"this_property": ["r²SCAN single point with band energies, 5 runs (28 atoms, 24 k-points): from 10 s (bands at 30 k-points) to 38 s (bands at 320 k-points) on 16 vCPUs (AMD EPYC), summing to 2.1 min.", "BoltzTraP2, band interpolation and Boltzmann transport (28 atoms, 13 bands, 238 irreducible k-points): 6 s on 4 vCPUs (AMD EPYC).", "Together these used 35 vCPU-minutes."]}}